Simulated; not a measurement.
{"title": "Selective deposition: binding and first reactions of MoOCl₄ [tetrachlorooxomolybdenum] on bare C54-TiSi₂(001)", "notation": "A star marks what is bound to the surface.", "series": [{"series": "Selective deposition: MoOCl₄ [tetrachlorooxomolybdenum] on each surface", "what_changes": "the surface"}, {"series": "Selective deposition: each precursor on bare C54-TiSi₂(001)", "what_changes": "the precursor"}], "method": {"slab": "The slab was cut from the bulk crystal, with 4 atomic layers. The lowest 2 are held at the bulk's places. For this record DFT relaxed all but the 48 held atoms of the slab's 96 (Ti₃₂Si₆₄), in a periodic cell of 12.55 by 12.62 Å at 98° (1.57 nm²) that is 25 Å high.", "dft": "Plane-wave PAW DFT, with a cutoff of 540 eV (around which the plane waves fade out), a 3×3 mesh of k-points centred on Γ, Gaussian smearing of 0.2 eV and a dipole correction. Each gas is one molecule in a box, at the same cutoff. Structures were converged on r²SCAN+rVV10's own forces, to 0.03 eV/Å unless a doubt says otherwise, by our optimiser, in which a learned potential only chooses the next point. Each energy is then a single point with a search for lower electronic states, magnetic ones included. The values in optB88-vdW, rev-vdW-DF2 and RPBE are such single points on r²SCAN+rVV10's structures, and not those methods' own minima or saddles. RPBE has no dispersion term, so can put a state that dispersion binds, as it does a large adsorbed molecule, far too high.", "search_for_poses": "Poses of the whole molecule were proposed by the learned potential PET-MAD-S 1.6.0 and another learned potential, from 208 starts and by brief heating. DFT relaxed 6 of the lowest. The bound state is the lowest that stayed whole, of those and of the reactions' own starts, and a lower one may exist.", "search_for_reactions": "The sorts of reaction were chosen by rule, from the molecule's groups and the face's sites. Each was searched with the potential PET-MAD (PET-MAD-S 1.6, learned from r²SCAN without spin), with D3(BJ) added, from many docked starts at a few sites of each kind and from the lowest poses, by climbing from half-made bonds and by driving them. DFT followed the likeliest paths of the likeliest sorts, going by their tops and by how firmly their products are held. A product is its own path's, and a lower one may lie at another site. No barrier was searched for between the gas, the bound state and a path's own start. A lower path, or another reaction altogether, may exist.", "warnings": "The optimiser's points go through the program's interface for dynamics, which can warn of a trajectory's energy whenever the search jumps to an unrelated structure. A real change of electronic state at a given structure shows against its single point, and is then listed as a doubt.", "states": "All of these are r²SCAN+rVV10's, unless a key names another method. An atom's number is its place in the cell, and a bonded neighbour is any atom within about 1.3 times the sum of the covalent radii, which at a saddle can be a mere contact. Energies count from the surface before the step, with any arriving gas far away. An imaginary wavenumber is from DFT's curvature along a direction that the optimiser's model gave, so its size is a lower limit. Atoms' moments are Hirshfeld's. Where a molecule has no bound empty level, its LUMO is a state of its box. A d band's centre is taken from 10 eV below the Fermi level to 5 eV above. The dipole is the whole cell's, and is positive where its positive end is on top. Positions are those of the molecule and the atoms that hold it, with the vacuum along +z."}, "known_errors": ["This method's transition states missed our check against measurements: r²SCAN+rVV10 put 18 of 19, mostly of small molecules on silicon and metals, lower against the gas than experiments do, and was off by 0.38 eV on average (76% of their mean size, or 3.7 decades in a rate at 250 °C), and rev-vdW-DF2 by 0.30 eV (59%). A second check judged r²SCAN+rVV10's mean errors by pass marks that we fixed beforehand. Its measurements are mostly of small molecules, and its desorptions mostly of weakly bound ones, near 200 K. The 55 free-energy barriers to desorption from metals were 22% off, mostly too high, which passes, but is no better than guessing one value for all (rev-vdW-DF2 was 30% off, mostly too low, and misses). Without Au and Ag r²SCAN+rVV10's error is 32%, which would miss. The 31 on bare oxides and graphite were 18% off, which passes (rev-vdW-DF2 was 29% off, and misses). The 20 prefactors of desorption were 1.5 decades off, mostly too high, which only just passes, but is no better than guessing one value for all. The 16 free-energy barriers to a first reaction on metals were 26% off, mostly too low, which misses (rev-vdW-DF2 was 26% off, mostly too low, and misses). The 14 free-energy barriers to a layer's decomposition on metals were 51% off, mostly too high, which misses, and is no better than guessing one value for all (rev-vdW-DF2 was 50% off, and misses). The worst was four times too high, in a perfect layer that left its fragments no free site, and 3 more layers gave no value. The 10 chances that a precursor reacts at a collision were 4.2 decades off, too high in 8, which misses, and is no better than guessing one value for all (rev-vdW-DF2 was 4.0 decades off, too high in 8, and misses). About half of those references are our estimates from the dose that saturates a face, whereas the calculation is for its best site. The 12 chances that H₂ or CH₄ reacts at a collision with a metal were 1.6 decades off, too high in 12, which passes (rev-vdW-DF2 was 1.0 decades off, too high in 10, and passes). The 43 full layers' densities were 27% off, which misses. On metals the outcome was right for 42 of 43 molecules that react on heating, and 18 of 27 that leave whole, which misses. Another 5 of its slowest cases hadn't ended. No rate was checked for a precursor of Mo, Ru or Hf, on a native oxide, or for any precursor on a layer.", "In r²SCAN+rVV10, 39 bound states moved by 0.02 eV on average (1% of the binding), and by 0.2 eV at most. The tops of 34 fastest reactions moved by 0.11 eV (11% of the barrier): four were lower by 0.1 to 0.5 eV, and three were higher, the worst by 0.8 and 1.2 eV. Once a slower reaction's top fell by 0.5 eV, which made it the fastest. Both searches share their potentials and their rules for sites, so they can miss the same path.", "Outside the rates, energies are electronic ones, extrapolated to no smearing, with no zero-point, thermal or entropy terms and no spin–orbit coupling. They hold for this slab and coverage, and the slab's size wasn't varied for this case.", "The face is one ideal slab, without steps, defects or impurities other than any that its description names, and it carries one such molecule in each cell.", "These are calculated steps on ideal slabs, and no forecast of whether or where a film grows, even where the methods agree. A rule that we built on such steps called 22 of 50 published cases of selective deposition rightly (44%), where always saying “no selectivity” gets 25.", "The TiSi₂(001) slab isn't in its lowest form. The values here count from the slab as it was prepared, unless they say otherwise. We didn't test whether a state has taken a lower form."], "doubts": ["Some of these results are doubtful; see the notes after them."], "binding": {"value": {"quantity": "adsorption energy, which is negative where it binds. With its sign turned it's the barrier to desorption, if none lies in the way of adsorption", "eV": {"r²SCAN+rVV10": -6.88, "optB88-vdW": -6.39, "rev-vdW-DF2": -6.35, "RPBE": -4.59}, "agreement": "The slab's 3 methods with dispersion agree on the sign, and span 0.53 eV, or 8% of r²SCAN+rVV10's value. RPBE, without dispersion, has the same sign as r²SCAN+rVV10."}, "relaxed_poses_above_the_lowest_in_r²SCAN+rVV10_eV": "0.00 (it reacted), 0.81 (it reacted), 0.83, 1.11 (it reacted), 1.32 (it reacted), 2.05. These are the relaxations' own energies, before any search for a lower magnetic state.", "held_by": "1 bond between its O and the face's Ti, 2 bonds between its Mo and the face's Si, 3 bonds between its Cl and the face's Ti and 2 bonds between its Cl and the face's Si", "shortest_distances_Å": {"its O to the face's Ti": 1.77, "its Mo to the face's Si": 2.5, "its Cl to the face's Ti": 2.35}, "its_most_stretched_bond": "Mo–O, by 19%", "states": {"the surface alone": {"bonded_neighbours_Å": {"Ti78": "8 Si at 2.51 to 2.86", "Si96": "Si84 2.50, Si72 2.60, Si86 2.71, Si82 2.83, Ti52 2.55, Ti76 2.71, Ti80 2.79, Ti78 2.80"}, "bader_charges_e": {"Ti78": 1.23, "Si96": -0.58}, "work_function_eV": 3.84, "d_band_centres_from_the_fermi_level_eV": {"Ti78": 0.67}, "dipole_e_Å": 0.05}, "the free molecule": {"bonded_neighbours_Å": {"Mo97": "O98 1.65, Cl102 2.29, Cl99 2.29, Cl101 2.29, Cl100 2.29", "O98": "Mo97 1.65"}, "bader_charges_e": {"Mo97": 2.39, "O98": -0.65}, "homo_lumo_gap_eV": {"r²SCAN+rVV10": 1.66}}, "the bound molecule": {"bonded_neighbours_Å": {"Ti78": "O98 1.77, 8 Si at 2.61 to 2.86", "Si96": "Si72 2.44, Si86 2.66, Si82 2.68, Mo97 2.50, Ti52 2.52, Ti78 2.61, Ti80 2.71, Ti76 2.80, Cl100 2.72", "Mo97": "O98 1.97, Cl99 2.36, Cl102 2.54, Cl100 2.66, Cl101 2.67, Si96 2.50, Si82 2.51", "O98": "Ti78 1.77, Mo97 1.97"}, "bader_charges_e": {"Ti78": 1.55, "Si96": -0.41, "Mo97": 1.37, "O98": -1.02, "sum over the atoms from the gas": -2.09}, "moments_muB": {"cell": 1.38, "Ti78": 0.01, "Si96": -0.01, "Mo97": 0.89, "O98": 0.07}, "work_function_eV": 5.25, "dipole_e_Å": -1.2}}, "vibrations": {"method": "r²SCAN+rVV10, harmonic, with imaginary wavenumbers written as negative", "moving_atoms": "Cl4MoOSi2", "zero_point_energy_less_the_reactants_eV": 0.03, "wavenumbers_per_cm": [633, 469, 403, 365, 343, 310, 288, 283, 246, 221, 216, 212, 203, 185, 156, 151, 141, 135, 117, 110, 106, 81, 77, 65]}, "positions_Å": "Ti74 2.34 11.70 12.54; Ti76 5.85 8.61 12.49; Ti78 6.76 13.23 12.63; Ti80 10.25 10.17 12.55; Si82 4.95 11.03 12.36; Si96 7.62 10.78 12.34; Mo97 6.32 11.03 14.46; O98 6.70 12.96 14.39; Cl99 6.34 11.16 16.82; Cl100 8.86 10.27 14.71; Cl101 3.75 11.71 14.68; Cl102 5.77 8.58 14.84"}, "reactions": [{"sort": "scission of its Mo–Cl bond", "equation": "MoOCl₄ → MoOCl₂* + Cl* + Cl*, in which further bonds part too", "reacting_bonds": {"where_the_path's_search_began": "with the molecule's Mo brought to a Si atom bonded to two Si and four Ti, and its Cl to a Ti atom bonded to eight Si and two Ti", "bonds_to_break": ["Mo97–Cl99"], "pairs_that_the_search_drew_together": ["Mo97–Si81", "Cl99–Ti77"]}, "outcome": "No barrier was found along this path. DFT followed it downhill to the reacted state. It starts 1.72 eV below the reactants apart, with the gas's nearest atom 3.7 Å from one of the surface's.", "doubts": ["Some of these results are doubtful; see the notes after them."], "values": [{"quantity": "reaction energy with all the products on the surface, from the reactants apart", "eV": {"r²SCAN+rVV10": -6.88, "optB88-vdW": -6.56, "rev-vdW-DF2": -6.51, "RPBE": -4.9}, "agreement": "The slab's 3 methods with dispersion agree on the sign, and span 0.37 eV, or 5% of r²SCAN+rVV10's value. RPBE, without dispersion, has the same sign as r²SCAN+rVV10."}], "states": [{"state": "the path's start", "is": "no minimum, but the point from which DFT's free relaxation began, as the potential's search placed it", "energy_eV": -1.72, "lengths_Å": {"Mo97–Cl99": 2.41, "Mo97–Si81": 4.78, "Cl99–Ti77": 3.67}, "other_bonds_since_the_reactants": "Si81–Si93, Si82–Si94 and Si84–Si96 parted"}, {"state": "the path's end", "is": "a minimum", "energy_eV": -6.88, "lengths_Å": {"Mo97–Cl99": 4.43, "Mo97–Si81": 2.41, "Cl99–Ti77": 2.26}, "bonded_neighbours_Å": {"Ti77": "Cl99 2.26, 8 Si at 2.65 to 2.92", "Si81": "Mo97 2.41, Si58 2.51, Si94 2.61, Si90 2.85, Si93 2.87, Ti49 2.56, Ti74 2.71, Ti77 2.75, Ti73 2.88", "Mo97": "O98 1.68, Cl101 2.40, Cl100 2.40, Si81 2.41, Si90 2.78", "Cl99": "Ti77 2.26"}, "bader_charges_e": {"Ti77": 1.41, "Si81": -0.33, "Mo97": 1.28, "Cl99": -0.61, "sum over the atoms from the gas": -2.0}, "work_function_eV": 4.72, "dipole_e_Å": -0.75, "other_bonds_since_the_reactants": "Ti73–Cl100, Ti74–Cl101, Ti80–Cl102 and Si90–Mo97 formed, and Si84–Si96 and Mo97–Cl102 parted"}], "positions_Å": {"the path's end": "Ti73 0.41 2.33 12.51; Ti74 3.96 -0.76 12.53; Ti77 5.03 3.95 12.56; Ti80 -0.42 -2.36 12.57; Si81 3.26 1.86 12.45; Si90 1.22 -0.13 12.30; Mo97 2.35 1.07 14.54; O98 3.29 2.14 15.42; Cl99 5.50 4.18 14.76; Cl100 0.19 2.05 14.91; Cl101 3.47 -1.03 14.90; Cl102 -0.30 -2.34 14.83"}, "notes_on_the_results": {"doubts": ["By the path's start, Si84–Si96 parted too. The energies include that.", "By the path's end, Ti80–Cl102 and Si90–Mo97 formed, and Mo97–Cl102 parted too. The energies include that."]}}], "other_sorts_that_were_searched": [{"sort": "scission of its Mo–O bond", "equation": "MoOCl₄ → MoCl₄* + O*", "outcome": "The potential ranked it behind those above, so DFT didn't follow it."}], "rates": {"about": "Rates are by transition-state theory, from each named method's energies on r²SCAN+rVV10's structures, with a value for each temperature. The spread is the range of the methods' logarithms. rev-vdW-DF2 and optB88-vdW are close kin, so their agreement shows little. Gases are ideal, with their translation, rigid rotation, symmetry number and spin. Calculated vibrations are r²SCAN+rVV10's harmonic ones, of the whole molecule and of the surface's light atoms that it engages. A small imaginary one counts as real, and any under 50 cm⁻¹ is raised to that. Every site is taken to cover 0.2 nm², to match the calculated one, to ignore its neighbours and to trap each molecule that strikes it while it's empty. Desorption follows from that by detailed balance. “At once” marks a constant over kT/h, about 10¹³ s⁻¹, where this theory fails and no spread is given. A reaction's rate is how fast an unreacted site is converted for good, if that were its only reaction. A product can fall back until its by-product leaves, or until a further step uses it up, which is assumed to take a second. Only the time that a site spends unreacted is counted, so a rate can exceed that step's. A reaction with no barrier, whose product lies below the bound molecule, is taken straight from the gas, with no wait as that molecule, so its rate is an upper limit. The rate includes the wait for a molecule, so it can't exceed the collisions, and methods that all reach that limit may still differ on the barrier. Tunnelling, other conformers and a weakly bound molecule's free gliding are left out, so the spread isn't the whole error. These are single steps on an ideal face, and not rates of growth.", "celsius": [150, 250, 350, 450], "gas_pressure_Pa": 10, "log10_collisions_with_a_site_per_second": [4.2, 4.2, 4.1, 4.1], "the_whole_molecule": {"vibrations": "calculated", "entropy_of_adsorption_J_per_mol_K_at_250_C_and_1_bar": -205, "desorption": {"log10_prefactor_per_second_at_250_C": 18.6, "arrhenius_activation_energy_eV_at_250_C": {"r²SCAN+rVV10": 6.78, "rev-vdW-DF2": 6.25, "optB88-vdW": 6.29}, "log10_rate_constant_per_second": {"r²SCAN+rVV10": [-62.1, -46.6, -36.2, -28.6], "rev-vdW-DF2": [-55.9, -41.6, -31.9, -25.0], "optB88-vdW": [-56.3, -41.9, -32.2, -25.2], "spread": [6.2, 5.0, 4.3, 3.6]}}, "log10_share_of_sites_taken_if_it_did_not_react": {"r²SCAN+rVV10": [0.0, 0.0, 0.0, 0.0], "rev-vdW-DF2": [0.0, 0.0, 0.0, 0.0], "optB88-vdW": [0.0, 0.0, 0.0, 0.0], "spread": [0.0, 0.0, 0.0, 0.0]}}, "reactions": [{"equation": "MoOCl₄ → MoOCl₂* + Cl* + Cl*, in which further bonds part too", "note": "No barrier was found on the path to its product, so its rate is an upper limit.", "vibrations": "calculated", "log10_chance_that_a_colliding_molecule_reacts_before_it_leaves": {"r²SCAN+rVV10": [0.0, 0.0, 0.0, 0.0], "rev-vdW-DF2": [0.0, 0.0, 0.0, 0.0], "optB88-vdW": [0.0, 0.0, 0.0, 0.0], "spread": [0.0, 0.0, 0.0, 0.0]}, "log10_rate_per_site_per_second": {"r²SCAN+rVV10": [4.2, 4.2, 4.1, 4.1], "rev-vdW-DF2": [4.2, 4.2, 4.1, 4.1], "optB88-vdW": [4.2, 4.2, 4.1, 4.1], "spread": [0.0, 0.0, 0.0, 0.0]}}]}, "notes_on_the_results": {"doubts": ["This four-layer slab takes a slight (2×1) distortion, which is calculated and not a measured one.", "The search for poses also met a reacted state (MoOCl₄ → MoCl₂* + O* + Cl* + Cl*) at about -7.6 eV in r²SCAN+rVV10, below the bound molecule and every product on the surface that is given. No path to it is given, so the molecule may be held more firmly than these values and rates suggest."]}, "run_times": ["placing of the adsorbate's starts, by geometry alone: 2 s on 4 vCPUs (Intel Xeon).", "relaxations with a learned potential, and not DFT, 2 runs (102 atoms): 3 to 12 s each on one shared H100.", "anneals by molecular dynamics, and relaxations with a learned potential, and not DFT, 2 runs (102 atoms): 18 to 59 s each on one shared H100.", "search for poses with the learned potential PET-MAD-S 1.6.0 and D3 (102 atoms): 853 s on 16 vCPUs (Intel Xeon).", "r²SCAN+rVV10 relaxation, with the learned potential PET-MAD choosing the steps, 7 runs (96 to 102 atoms): 130 to 677 s each on 16 vCPUs (AMD EPYC, Intel Xeon).", "r²SCAN+rVV10 single point, with a search for lower electronic states, 4 runs (96 to 102 atoms): 919 to 4,298 s each on 16 vCPUs (AMD EPYC, Intel Xeon).", "r²SCAN+rVV10 relaxation of a molecule in the DFT code, with the learned potential PET-MAD choosing the steps (6 atoms): 19 s on 8 vCPUs (AMD EPYC).", "r²SCAN+rVV10 single point of a molecule in the DFT code, with a search for lower electronic states (6 atoms): 23 s on 8 vCPUs (AMD EPYC).", "r²SCAN+rVV10 relaxation, with the learned potential PET-MAD choosing the steps (102 atoms): 909 s on 32 vCPUs (AMD EPYC).", "r²SCAN+rVV10 single point, with a search for lower electronic states, 3 runs (102 atoms): 496 to 884 s each on 32 vCPUs (AMD EPYC, Intel Xeon).", "search for the step's paths with the learned potential PET-MAD and D3(BJ), 2 runs (102 atoms): 2,361 to 5,501 s each on 32 vCPUs (Intel Xeon).", "r²SCAN+rVV10 search for saddles and their ends in the DFT code, with the learned potential PET-MAD choosing the steps, 2 runs (102 atoms): 1,158 to 4,413 s each on 32 vCPUs (AMD EPYC, Intel Xeon).", "rev-vdW-DF2 single point of a molecule in the DFT code, with a search for lower electronic states (6 atoms): 56 s on 8 vCPUs (Intel Xeon).", "optB88-vdW single point of a molecule in the DFT code, with a search for lower electronic states (6 atoms): 19 s on 8 vCPUs (AMD EPYC).", "RPBE single point of a molecule in the DFT code, with a search for lower electronic states (6 atoms): 34 s on 8 vCPUs (Intel Xeon).", "rev-vdW-DF2 single point, with a search for lower electronic states, 2 runs (96 to 102 atoms): 243 to 360 s each on 16 vCPUs (AMD EPYC).", "optB88-vdW single point, with a search for lower electronic states, 2 runs (96 to 102 atoms): 268 to 326 s each on 16 vCPUs (AMD EPYC).", "RPBE single point, with a search for lower electronic states, 2 runs (96 to 102 atoms): 242 to 389 s each on 16 vCPUs (AMD EPYC).", "r²SCAN+rVV10 force constants by finite differences in the DFT code, 2 runs (102 atoms): 1,401 to 1,535 s each on 32 vCPUs (AMD EPYC).", "r²SCAN+rVV10 force constants by finite differences in the DFT code, 4 runs (96 to 102 atoms): 443 to 1,187 s each on 16 vCPUs (AMD EPYC).", "r²SCAN+rVV10 force constants by finite differences in the DFT code (6 atoms): 155 s on 8 vCPUs (AMD EPYC).", "rev-vdW-DF2 single point, with a search for lower electronic states (102 atoms): 186 s on 32 vCPUs (AMD EPYC).", "optB88-vdW single point, with a search for lower electronic states (102 atoms): 160 s on 32 vCPUs (AMD EPYC).", "RPBE single point, with a search for lower electronic states (102 atoms): 483 s on 32 vCPUs (Intel Xeon)."]}